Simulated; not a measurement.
{"formula": "MgCrV(PO4)2F2", "space_group": "P-1", "property": "electric field gradients and quadrupole couplings", "method": {"name": "r²SCAN+U (U = 1 eV on Cr and 1 eV on V)", "program": "dft", "known_error": "In our tests on 74 crystals, none a known magnet or with a U, 83 quadrupole couplings lay typically 10% from the measured ones, but small ones can be far off, and in four salts with nearly degenerate d orbitals Fe's Mössbauer splittings were mostly 1.6 to 3 times too large."}, "notes": ["The gradients are for atoms at rest. Vzz is the tensor's principal value of largest size. A coupling is the size of eQVzz/h, for the isotope's tabulated quadrupole moment Q (Stone, IAEA, INDC(NDS)-0833, 2021). A site's number counts its element's sites in the structure's order.", "The gradients are those of the magnetic state, whose order, uneven filling of the orbitals or slight distortion can give a site a gradient or an asymmetry that the structure's symmetry forbids. Where it makes a site's atoms differ, the largest is given. An NQR line leaves out the hyperfine field of that order, which would split it.", "The remaining notes are on the crystal's structure and ground state.", "In our tests on oxides, the gap in r²SCAN with a U missed measured ones by 0.5 eV on average, and was about as often too wide as too narrow.", "r²SCAN+U can choose the wrong magnetic order, or give one to a crystal that really has none."], "caution": "Some of these results are doubtful; see the notes after them.", "structure": {"cell": {"a": 5.087, "b": 5.384, "c": 7.277, "alpha": 110.87, "beta": 108.65, "gamma": 91.8}, "sites": [["Mg", "1a", 0, 0, 0], ["Cr", "1c", 0, 0.5, 0], ["V", "1f", 0.5, 0, 0.5], ["P", "2i", 0.3834, 0.6038, 0.7453], ["O", "2i", 0.1791, 0.6812, 0.8688], ["O", "2i", 0.3095, 0.3103, 0.0897], ["O", "2i", 0.3231, 0.3014, 0.6261], ["O", "2i", 0.3466, 0.769, 0.6112], ["F", "2i", 0.1443, 0.8538, 0.2311]], "relaxed_in": "r²SCAN+U (U = 1 eV on Cr and 1 eV on V)", "starting_structure": "a calculated one from the Materials Project"}, "values": {"sites": {"Mg": {"Vzz_1e21_V_per_m2": 1.58, "asymmetry": 0.52, "isotope": "25Mg", "quadrupole_coupling_size_MHz": 7.62, "highest_NQR_line_MHz": 2.18}, "Cr": {"Vzz_1e21_V_per_m2": 4.84, "asymmetry": 0.2, "isotope": "53Cr", "quadrupole_coupling_size_MHz": 17.6, "highest_NQR_line_MHz": 8.83}, "V": {"Vzz_1e21_V_per_m2": -3.53, "asymmetry": 0.87, "Vzz_axis": "towards a neighbouring F", "isotope": "51V", "quadrupole_coupling_size_MHz": 4.44, "highest_NQR_line_MHz": 0.874}, "P": {"Vzz_1e21_V_per_m2": -2.74, "asymmetry": 0.66}, "O1": {"Vzz_1e21_V_per_m2": 10.0, "asymmetry": 0.56, "isotope": "17O", "quadrupole_coupling_size_MHz": 6.19, "highest_NQR_line_MHz": 1.76}, "O2": {"Vzz_1e21_V_per_m2": 9.9, "asymmetry": 0.52, "isotope": "17O", "quadrupole_coupling_size_MHz": 6.13, "highest_NQR_line_MHz": 1.75}, "O3": {"Vzz_1e21_V_per_m2": 9.69, "asymmetry": 0.13, "isotope": "17O", "quadrupole_coupling_size_MHz": 6.0, "highest_NQR_line_MHz": 1.79}, "O4": {"Vzz_1e21_V_per_m2": 9.99, "asymmetry": 0.07, "isotope": "17O", "quadrupole_coupling_size_MHz": 6.19, "highest_NQR_line_MHz": 1.85}, "F": {"Vzz_1e21_V_per_m2": 8.65, "asymmetry": 0.94}}}, "ground_state": {"method": "r²SCAN+U", "program": "dft", "energy_above_hull_meV_per_atom": 39, "magnetic_order": "antiferromagnetic"}, "notes_on_the_results": {"notes": ["By Löwdin's projections, V's d orbitals hold 3.12 electrons, and dxy + dx²−y² − (dxz + dyz)/2 − dz² is −0.59, with z along the axis of Vzz. These counts move charge from anions to cations, so they compare only between sites with like neighbours, and to about 0.03 electron. A positive imbalance makes Vzz more positive, but uneven p orbitals, which aren't counted, often outweigh it.", "Where the asymmetry is near 1, Vzz's sign and axis say little.", "The remaining notes are on the crystal's structure and ground state.", "The electrons with a U may settle in several states, and this is the lowest that a search found in this cell."]}, "run_times": {"this_property": ["r²SCAN+U single point with electric field gradients (30 atoms, 120 k-points, spin-polarised): 62 s on 16 vCPUs (AMD EPYC).", "r²SCAN+U single point (30 atoms, 120 k-points, spin-polarised): 79 s on 16 vCPUs (AMD EPYC).", "Together these used 38 vCPU-minutes."]}}